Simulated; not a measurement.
{"title": "SiH₂(g) + H* → SiH₃*, at a surface C atom on H-covered 4H-SiC(000-1)", "sort": "insertion in a surface bond", "process": "epitaxy on 4H-SiC from the vapour, or its doping, pretreatment or contamination", "equation": "SiH₂(g) + H* → SiH₃*", "surface": "H-covered 4H-SiC(000-1): the face that ends in C. Each dangling bond bears H. The site is a surface C atom. In the equation, * marks a group on the surface.", "molecules": ["silylene"], "series": [{"series": "insertion in a surface bond, as the face changes (reaction: SiH₂(g) + H* → SiH₃*; crystal: 4H-SiC; cover of the other sites: H)", "what_changes": "the face", "here": "(000-1), at a surface C atom"}, {"series": "insertion in a surface bond, as the reaction changes (crystal: 4H-SiC; face: (000-1); cover of the other sites: H; at a surface C atom)", "what_changes": "the reaction", "here": "SiH₂(g) + H* → SiH₃*"}, {"series": "insertion in a surface bond, as the crystal changes (reaction: SiH₂(g) + H* → SiH₃*; face: (000-1); cover of the other sites: H)", "what_changes": "the crystal", "here": "4H-SiC, at a surface C atom"}], "method": {"slab": "The slab has 8 atomic layers, and was built at the bulk's r²SCAN+rVV10 lattice constants. Its lowest two layers are held, as is the underside's ending of H. The top's reconstruction and cover were chosen, and weren't tested against others. For this record DFT relaxed all but the 36 held atoms of the slab's 120 (Si₄₈C₄₈H₂₄), in a periodic cell of 10.65 by 10.65 Å at 120° (0.98 nm²) that is 25 Å high.", "dft": "Plane-wave PAW DFT in our DFT code, with a cutoff of 510 eV (around which the plane waves fade out), a 2×2 mesh of k-points shifted from Γ by 0.5 and 0.5 of a step, Gaussian smearing of 0.02 eV and a dipole correction. Each gas is one molecule in a box, at the same cutoff. Structures were converged on r²SCAN+rVV10's own forces, to 0.03 eV/Å unless a doubt says otherwise, by our optimiser, in which a learned potential only chooses the next point. Each energy is then a single point with a search for lower electronic states, magnetic ones included. The values in HSE06-D3(BJ), rev-vdW-DF2, RPBE and ωB97M-V are such single points on r²SCAN+rVV10's structures, and not those methods' own minima or saddles. RPBE has no dispersion term, so can put a state that dispersion binds, as it does a large adsorbed molecule, far too high.", "search": "Paths were searched with the potential PET-MAD (PET-MAD-S 1.6, learned from r²SCAN without spin), with D3(BJ) added. From 1 choice of reacting atoms it relaxed 112 poses with the bonds half made, tried to climb from 16 of them to saddles, and drove the bonds from 10 other starts, and found 13 paths, repeats included. One of the lowest paths was then tried in DFT. Each saddle has a negative curvature in DFT, and was followed down on both sides. A lower path, or another reaction altogether, may exist. Any barrier between the gas and the path's start wasn't searched for in DFT.", "clusters": "A value “on a cluster” is the slab's in ωB97M-V, plus the named method's less ωB97M-V's on CH12Si4, which is cut from each structure around the reacting atoms, with H on its 9 cut bonds. A gas is its own cluster. Those runs are our DFT code's, all-electron and scalar-relativistic, with the functionals in x2c-TZVPPall with added diffuse functions, and with no counterpoise correction. CCSD(T) is on restricted Hartree–Fock orbitals, with a frozen core and frozen natural orbitals, in x2c-TZVPPall, and MP2 adds the step to x2c-QZVPPall with diffuse functions, without extrapolating. Whatever the cluster leaves out, such as most of a molecule's binding by dispersion, stays the hybrid's. As a test of the cut, the change from r²SCAN+rVV10 to ωB97M-V in the barrier differs by 0.03 eV between cluster and slab, or 8% of that value.", "zero_point_terms": "They are harmonic, from the vibrations of 8 atoms at and around the reacting bonds, with all the others held. Each is for r²SCAN+rVV10's own states, and needn't suit a method whose value is between others.", "warnings": "The optimiser's points go through the program's interface for dynamics, which can warn of a trajectory's energy whenever the search jumps to an unrelated structure. A real change of electronic state at a given structure shows against its single point, and is then listed as a doubt."}, "known_errors": ["This sort of step hasn't been checked against measurements. Where 17 of our saddles' energies from the gas were set against experiments, mostly for small molecules on silicon and metals, r²SCAN+rVV10 was off by 0.38 eV on average (70% of their mean size), and too low in 16. On the same structures the error was 0.30 eV (55%) in rev-vdW-DF2, 0.28 eV (51%) in RPBE.", "In 94 random steps of this kind, a second search with two to four times the tries found a path more than 0.1 eV lower, or one with no barrier, in 6, where barriers averaged 1.0 eV. Six slower ones hadn't ended, and neither search can find a mechanism that wasn't among its routes.", "On our structures, mostly of non-metals, VASP's single points repeated 133 of r²SCAN+rVV10's barriers to 0.008 eV on average (1% of their mean size), and 159 reaction energies to 0.012 eV (1%). A finer k-mesh moved such values by under 0.01 eV on average (under 1%), and by 0.17 eV at most.", "Energies are electronic ones, extrapolated to no smearing, with no zero-point, thermal or entropy terms and no spin–orbit coupling. They hold for this slab and coverage, and the slab's size wasn't varied for this case."], "doubts": ["Some of these results are doubtful; see the notes after them."], "reacting_bonds": {"site_and_mechanism": "the Si atom enters the C–H bond", "bonds_to_form": ["Si121–C6", "Si121–H119"], "bonds_to_break": ["C6–H119"]}, "outcome": "One saddle was found on the path.", "values": [{"quantity": "barrier", "definition": "The energy of the saddle less that of the path's start.", "eV": {"r²SCAN+rVV10": 0.43, "CCSD(T) on a cluster": 0.6, "HSE06-D3(BJ)": 0.53, "rev-vdW-DF2": 0.5, "RPBE": 0.62, "ωB97M-V": 0.68}, "agreement": "The slab's 4 methods with dispersion span 0.25 eV, or 58% of r²SCAN+rVV10's value.", "zero_point_term_to_add_eV": {"r²SCAN+rVV10": -0.02}}, {"quantity": "saddle's energy from the gas", "definition": "The energy of the saddle less that of the reactants apart. It's negative where the saddle lies below the gas's level.", "eV": {"r²SCAN+rVV10": -0.06, "CCSD(T) on a cluster": 0.26, "HSE06-D3(BJ)": -0.06, "rev-vdW-DF2": 0.02, "RPBE": 0.58, "ωB97M-V": 0.33}, "agreement": "The slab's 4 methods with dispersion disagree on the sign, and span 0.39 eV. RPBE, without dispersion, has the opposite sign to r²SCAN+rVV10. CCSD(T) on a cluster has the opposite sign to r²SCAN+rVV10.", "zero_point_term_to_add_eV": {"r²SCAN+rVV10": 0.01}}, {"quantity": "reverse barrier", "definition": "The energy of the saddle less that of the path's end.", "eV": {"r²SCAN+rVV10": 2.94, "CCSD(T) on a cluster": 3.1, "HSE06-D3(BJ)": 3.02, "rev-vdW-DF2": 2.77, "RPBE": 2.79, "ωB97M-V": 3.16}, "agreement": "The slab's 4 methods with dispersion span 0.39 eV, or 13% of r²SCAN+rVV10's value.", "zero_point_term_to_add_eV": {"r²SCAN+rVV10": -0.1}}, {"quantity": "adsorption energy", "definition": "The energy of the path's start less that of the reactants apart. It's negative where the gas binds, before it reacts. Only places near the reacting sites were searched.", "eV": {"r²SCAN+rVV10": -0.49, "CCSD(T) on a cluster": -0.35, "HSE06-D3(BJ)": -0.59, "rev-vdW-DF2": -0.48, "RPBE": -0.04, "ωB97M-V": -0.35}, "agreement": "The slab's 4 methods with dispersion agree on the sign, and span 0.24 eV, or 49% of r²SCAN+rVV10's value. RPBE, without dispersion, has the same sign as r²SCAN+rVV10.", "zero_point_term_to_add_eV": {"r²SCAN+rVV10": 0.03}}, {"quantity": "reaction energy", "definition": "The energy of the path's end less that of the reactants apart. It's negative where the step releases energy. The product is the minimum in which this path ends, and may not be the lowest.", "eV": {"r²SCAN+rVV10": -3.01, "CCSD(T) on a cluster": -2.85, "HSE06-D3(BJ)": -3.08, "rev-vdW-DF2": -2.75, "RPBE": -2.21, "ωB97M-V": -2.82}, "agreement": "The slab's 4 methods with dispersion agree on the sign, and span 0.33 eV, or 11% of r²SCAN+rVV10's value. RPBE, without dispersion, has the same sign as r²SCAN+rVV10.", "zero_point_term_to_add_eV": {"r²SCAN+rVV10": 0.11}}], "rate_constants": {"about": "log₁₀ of rates in s⁻¹ over one saddle at one site, by harmonic transition-state theory. Each takes its method's energies, and r²SCAN+rVV10's quantum vibrations of the atoms that the zero-point terms cover, with those under 50 cm⁻¹ raised to that. The spread is that of the methods with dispersion. It isn't the whole error, since tunnelling, other paths, anharmonic motion and the other atoms' entropy are left out. None is given where a barrier is too low for the theory, or from a molecule that the method binds by under 3kT. They haven't been checked against measurements, and aren't rates of growth or etching.", "tables": [{"of": "From the gas over the saddle. It's for a free site and an ideal gas at 1 Torr, and holds while adsorbed molecules mostly desorb again. None is given where they would mostly fill the site.", "rates": [{"celsius": 1100, "log10_per_second": {"r²SCAN+rVV10": 2.9, "CCSD(T) on a cluster": 1.7, "HSE06-D3(BJ)": 2.9, "rev-vdW-DF2": 2.6, "RPBE": 0.5, "ωB97M-V": 1.4}, "spread_in_decades": 1.5}, {"celsius": 1350, "log10_per_second": {"r²SCAN+rVV10": 3.0, "CCSD(T) on a cluster": 2.0, "HSE06-D3(BJ)": 3.0, "rev-vdW-DF2": 2.7, "RPBE": 1.0, "ωB97M-V": 1.8}, "spread_in_decades": 1.2}, {"celsius": 1600, "log10_per_second": {"r²SCAN+rVV10": 3.1, "CCSD(T) on a cluster": 2.2, "HSE06-D3(BJ)": 3.0, "rev-vdW-DF2": 2.8, "RPBE": 1.3, "ωB97M-V": 2.0}, "spread_in_decades": 1.1}]}, {"of": "From the path's start over the saddle. The molecule can desorb instead, so this doesn't rank gases by how readily they react.", "rates": [{"celsius": 1100, "log10_per_second": {"r²SCAN+rVV10": 10.4, "CCSD(T) on a cluster": null, "HSE06-D3(BJ)": 10.1, "rev-vdW-DF2": 10.2, "RPBE": null, "ωB97M-V": null}}, {"celsius": 1350, "log10_per_second": {"r²SCAN+rVV10": 10.7, "CCSD(T) on a cluster": null, "HSE06-D3(BJ)": 10.3, "rev-vdW-DF2": 10.5, "RPBE": null, "ωB97M-V": null}}, {"celsius": 1600, "log10_per_second": {"r²SCAN+rVV10": null, "CCSD(T) on a cluster": null, "HSE06-D3(BJ)": 10.6, "rev-vdW-DF2": null, "RPBE": null, "ωB97M-V": null}}]}, {"of": "Backwards from the path's end over the saddle.", "rates": [{"celsius": 1100, "log10_per_second": {"r²SCAN+rVV10": 3.2, "CCSD(T) on a cluster": 2.6, "HSE06-D3(BJ)": 2.9, "rev-vdW-DF2": 3.8, "RPBE": 3.7, "ωB97M-V": 2.4}, "spread_in_decades": 1.4}, {"celsius": 1350, "log10_per_second": {"r²SCAN+rVV10": 4.8, "CCSD(T) on a cluster": 4.3, "HSE06-D3(BJ)": 4.6, "rev-vdW-DF2": 5.4, "RPBE": 5.3, "ωB97M-V": 4.2}, "spread_in_decades": 1.2}, {"celsius": 1600, "log10_per_second": {"r²SCAN+rVV10": 6.1, "CCSD(T) on a cluster": 5.6, "HSE06-D3(BJ)": 5.8, "rev-vdW-DF2": 6.5, "RPBE": 6.5, "ωB97M-V": 5.5}, "spread_in_decades": 1.0}]}]}, "states": {"about": "All of these are r²SCAN+rVV10's, unless a key names another method. An atom's number is its place in the cell, and a bonded neighbour is any atom within about 1.3 times the sum of the covalent radii, which at a saddle can be a mere contact. Energies count from the surface before the step, with any arriving gas far away. An imaginary wavenumber is from DFT's curvature along a direction that the optimiser's model gave, so its size is a lower limit. Stiff vibrations are the harmonic ones above 1300 cm⁻¹, of the atoms around the reacting bonds alone. A slab's gap and edges are those of the whole thin slab at its k-points, surface states and underside included, so they aren't the material's own. Those points omit Γ, so they can overstate even the slab's gap, and serve only to compare states. Where a molecule has no bound empty level, its LUMO is a state of its box. The dipole is the whole cell's, and is positive where its positive end is on top.", "in_order": [{"state": "the surface before the step", "is": "a minimum", "lengths_Å": {"C6–H119": 1.1}, "stiff_vibrations_per_cm": [2990], "bonded_neighbours_Å": {"C6": "H119 1.10, Si20 1.87, Si17 1.87, Si16 1.87", "H119": "C6 1.10"}, "bader_charges_e": {"C6": -2.19, "H119": 0.0}, "gap_eV": {"r²SCAN+rVV10": 3.24, "HSE06-D3(BJ)": 3.81}, "band_edges_from_the_vacuum_eV": {"r²SCAN+rVV10": {"highest_filled": -4.17, "lowest_empty": -0.93}, "HSE06-D3(BJ)": {"highest_filled": -4.54, "lowest_empty": -0.73}}, "dipole_e_Å": 1.12}, {"state": "the arriving gas", "is": "a molecule of SiH₂", "stiff_vibrations_per_cm": [2040, 2044], "bonded_neighbours_Å": {"Si121": "H123 1.52, H122 1.52"}, "bader_charges_e": {"Si121": 1.38}, "homo_lumo_gap_eV": {"r²SCAN+rVV10": 2.58, "HSE06-D3(BJ)": 3.01}}, {"state": "the path's start", "is": "a minimum", "energy_eV": -0.49, "lengths_Å": {"Si121–C6": 2.92, "Si121–H119": 1.85, "C6–H119": 1.14}, "stiff_vibrations_per_cm": [2041, 2046, 2469], "bonded_neighbours_Å": {"C6": "H119 1.14, Si17 1.88, Si16 1.88, Si20 1.89", "H119": "C6 1.14, Si121 1.85", "Si121": "H122 1.52, H123 1.52, H119 1.85"}, "bader_charges_e": {"C6": -2.1, "H119": -0.13, "Si121": 1.36, "sum over the atoms from the gas": -0.03}, "gap_eV": {"r²SCAN+rVV10": 1.8, "HSE06-D3(BJ)": 2.48}, "dipole_e_Å": 0.83}, {"state": "the saddle", "is": "a saddle", "energy_eV": -0.06, "lengths_Å": {"Si121–C6": 2.26, "Si121–H119": 1.53, "C6–H119": 1.47}, "angles_deg": {"H119–C6–Si121": 42, "C6–H119–Si121": 98}, "imaginary_wavenumber_per_cm": 1071, "stiff_vibrations_per_cm": [2040, 2197, 2216], "bonded_neighbours_Å": {"C6": "Si16 1.89, Si20 1.90, Si17 1.90, Si121 2.26", "H119": "Si121 1.53", "Si121": "H123 1.49, H122 1.49, H119 1.53, C6 2.26"}, "bader_charges_e": {"C6": -2.35, "H119": -0.34, "Si121": 1.84, "sum over the atoms from the gas": 0.47}, "gap_eV": {"r²SCAN+rVV10": 3.11, "HSE06-D3(BJ)": 3.7}, "dipole_e_Å": 0.84}, {"state": "the path's end", "is": "a minimum", "energy_eV": -3.01, "lengths_Å": {"Si121–C6": 1.86, "Si121–H119": 1.49, "C6–H119": 2.79}, "stiff_vibrations_per_cm": [2186, 2187, 2197], "bonded_neighbours_Å": {"C6": "Si121 1.86, Si20 1.89, Si16 1.89, Si17 1.89", "H119": "Si121 1.49", "Si121": "H119 1.49, H122 1.49, H123 1.49, C6 1.86"}, "bader_charges_e": {"C6": -2.89, "H119": -0.7, "Si121": 2.8, "sum over the atoms from the gas": 1.39}, "gap_eV": {"r²SCAN+rVV10": 3.24, "HSE06-D3(BJ)": 3.81}, "dipole_e_Å": 0.91}]}, "structures": {"about": "Positions in Å of the reacting groups and the atoms that hold them, with the vacuum along +z. The slab is periodic in its plane, so two bonded atoms may be printed a cell apart. The minima and saddles are r²SCAN+rVV10's.", "the path's start": "C6 3.56 3.08 15.61; Si16 4.45 1.52 15.04; Si17 1.76 3.08 15.07; Si20 4.45 4.63 15.03; H119 3.79 3.14 16.73; Si121 3.39 2.91 18.53; H122 2.59 1.64 18.31; H123 2.16 3.79 18.42", "the saddle": "C6 3.57 3.07 15.69; Si16 4.44 1.52 15.04; Si17 1.77 3.08 15.09; Si20 4.44 4.63 15.04; H119 4.47 3.11 16.85; Si121 3.41 3.06 17.95; H122 2.59 1.82 17.99; H123 2.48 4.22 18.00", "the path's end": "C6 3.55 3.07 15.70; Si16 4.44 1.54 15.05; Si17 1.77 3.07 15.05; Si20 4.44 4.61 15.05; H119 4.90 3.10 18.14; Si121 3.54 3.07 17.56; H122 2.86 1.87 18.12; H123 2.82 4.25 18.12"}, "notes_on_the_results": {"doubts": ["The single point of the arriving gas has a force of 0.24 eV/Å, where the run that made its structure had 0.01."]}, "run_times": ["relaxations with the learned potential PET-MAD and D3(BJ) (120 atoms): 24 s on 8 vCPUs (Intel Xeon).", "search for the step's paths with the learned potential PET-MAD and D3(BJ) (123 atoms): 1,103 s on 16 vCPUs (Intel Xeon).", "r²SCAN+rVV10 relaxation in our DFT code, with the learned potential PET-MAD choosing the steps, 2 runs (120 to 123 atoms): 33 to 50 s each on 16 vCPUs (AMD EPYC).", "r²SCAN+rVV10 single point in our DFT code, with a search for lower electronic states, 5 runs (120 to 123 atoms): 52 to 118 s each on 16 vCPUs (AMD EPYC).", "r²SCAN+rVV10 relaxation of a molecule in our DFT code, with the learned potential PET-MAD choosing the steps (3 atoms): 16 s on 8 vCPUs (AMD EPYC).", "r²SCAN+rVV10 single point of a molecule in our DFT code, with a search for lower electronic states (3 atoms): 55 s on 8 vCPUs (AMD EPYC).", "r²SCAN+rVV10 search for saddles and their ends in our DFT code, with the learned potential PET-MAD choosing the steps (123 atoms): 306 s on 16 vCPUs (AMD EPYC).", "rev-vdW-DF2 single point of a molecule in our DFT code, with a search for lower electronic states (3 atoms): 14 s on 8 vCPUs (AMD EPYC).", "RPBE single point of a molecule in our DFT code, with a search for lower electronic states (3 atoms): 8 s on 8 vCPUs (AMD EPYC).", "HSE06-D3(BJ) single point of a molecule in our DFT code, with a search for lower electronic states (3 atoms): 20 s on 8 vCPUs (AMD EPYC).", "ωB97M-V single point of a molecule in our DFT code, with a search for lower electronic states (3 atoms): 45 s on 8 vCPUs (AMD EPYC).", "rev-vdW-DF2 single point in our DFT code, with a search for lower electronic states (120 atoms): 34 s on 16 vCPUs (AMD EPYC).", "RPBE single point in our DFT code, with a search for lower electronic states (120 atoms): 32 s on 16 vCPUs (AMD EPYC).", "HSE06-D3(BJ) single point in our DFT code, with a search for lower electronic states (120 atoms): 14 s on one H200.", "ωB97M-V single point in our DFT code, with a search for lower electronic states (120 atoms): 29 s on one H200.", "rev-vdW-DF2 single points on 3 structures in our DFT code, with a search for lower electronic states (123 atoms): 104 s on 16 vCPUs (AMD EPYC).", "RPBE single points on 3 structures in our DFT code, with a search for lower electronic states (123 atoms): 184 s on 16 vCPUs (AMD EPYC).", "HSE06-D3(BJ) single points on 3 structures in our DFT code, with a search for lower electronic states (123 atoms): 39 s on one H200.", "ωB97M-V single points on 3 structures in our DFT code, with a search for lower electronic states (123 atoms): 102 s on one H200.", "r²SCAN+rVV10 force constants by finite differences in our DFT code, 4 runs (120 to 123 atoms): 248 to 421 s each on 16 vCPUs (AMD EPYC).", "r²SCAN+rVV10 force constants by finite differences in our DFT code (3 atoms): 43 s on 8 vCPUs (AMD EPYC).", "single points of a molecule or a capped cluster in HSE06-D3(BJ), ωB97M-V, r²SCAN+rVV10, in a triple-zeta basis, in our DFT code, 5 runs (3 to 17 atoms): 4 to 22 s each on 8 vCPUs (AMD EPYC, Intel Xeon).", "CCSD(T) of a molecule or a capped cluster in a triple-zeta basis, with MP2 in a quadruple-zeta one, in our DFT code, 5 runs (3 to 17 atoms): 5 to 164 s each on 8 vCPUs (AMD EPYC, Intel Xeon)."]}